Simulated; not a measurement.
{"formula": "NbMnCo2", "space_group": "P4/mmm", "property": "magnetic ground state among collinear orders", "method": {"name": "r²SCAN", "program": "dft", "known_error": "On metals of V to Ni other than oxides and halides in our tests, it told rightly whether a magnet has a net moment or is an antiferromagnet in 82 of 96, made strong magnets' net moments 14% too large on average, and gave moments to 13 of 22 that have no magnetic order. Its competing phases and elements may have used any of our builds. Put on one zero, their energies agreed within 0.13 meV per atom in nine of ten, but about one magnetic run in fifty ended in another state."}, "notes": ["The moments are spins alone, and a site's is that within a sphere whose radius is about 0.4 of its atom's shortest bond.", "The polarisation is averaged over about 0.1 eV.", "Moments that are too large can reverse the polarisation's sign, as they do in iron.", "r²SCAN puts the magnetic metals Cr, Fe and Co too low in energy beside many of their compounds, so one that has been made can seem unstable, most of all where that element is among its competing phases.", "In our tests r²SCAN made most magnetic metals' net moments too large, a few by over half. A weak moment can be several times too large, and even a large one may not be real."], "caution": "Some of these results are doubtful; see the notes after them.", "structure": {"cell": {"a": 4.218, "c": 2.985}, "sites": [["Nb", "1a", 0, 0, 0], ["Mn", "1c", 0.5, 0.5, 0], ["Co", "2e", 0, 0.5, 0.5]], "relaxed_in": "r²SCAN", "starting_structure": "a calculated one from the Alexandria database"}, "values": {"magnetic_order": "ferromagnetic", "kind_of_order_is_decided_in_this_method": true, "net_moment_μB_per_formula_unit": 5.92, "magnetisation_T": 1.3, "site_moments_μB": {"Nb": -0.19, "Mn": 3.53, "Co": 1.45}, "spin_polarisation_at_fermi_level_percent": 71, "list_of_orders": [{"order": "parallel spins", "energy_meV_per_magnetic_atom": 0}, {"order": "spins opposed in 1/4 of the Co–Mn pairs at 2.58 Å, 1/3 of the Co–Co pairs at 2.98 Å and none of the Mn–Mn pairs at 2.98 Å", "energy_meV_per_magnetic_atom": 110}, {"order": "spins opposed in 1/4 of the Co–Mn pairs at 2.58 Å, 1/3 of the Co–Co pairs at 2.98 Å and half of the Mn–Mn pairs at 2.98 Å", "energy_meV_per_magnetic_atom": 115}]}, "ground_state": {"method": "r²SCAN", "program": "dft", "energy_above_hull_meV_per_atom": 64}, "notes_on_the_results": {"notes": ["By their coarse meshes of k-points, the list's energies can be several meV off.", "The crystal's relaxation moved far from the starting structure.", "The crystal lies 64 meV per atom above another structure of this formula, one from our own calculations in space group Fm-3m.", "This is the lowest state found from 15 collinear starts. The list's distances and energies, per Mn or Co atom, are from rougher runs with fewer k-points, on the structure relaxed from parallel spins. With the two compared states relaxed and with the full k-points, the best other state lies 102 meV per Mn or Co atom higher. The list leaves out further states, from +195 up."]}}